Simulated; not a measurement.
{"material": "amorphous Al₀.₆Si₀.₄O₁.₇ on InAlAs₂", "family": "amorphous insulators on silicon, germanium and other cubic channels", "design": {"channel": "InAlAs2", "host": "Al", "guest": "Si", "share": 0.4, "nitrogen": 0}, "what": "one periodic stack of amorphous Al₀.₆Si₀.₄O₁.₇ and InAlAs₂(001), with two interfaces", "formula": "Al60In24As40O114Si24", "method": "A stack is periodic, with two abrupt interfaces on InAlAs₂(001), and has no native oxide, interlayer, hydrogen or fixed charge. Both of the channel's faces end in Al and In. The insulator has just enough extra anions to take the electrons of the faces' cut bonds. The channel is an unstrained, ordered cell of eight atoms, and not a random alloy. The insulator was melted and quenched between the faces by the learned potential PET-MAD, with every mass set to 25 u, under restraints that keep the channel whole, its back bonds free of anions, the anions apart and the film unpolarised. Then r²SCAN relaxed it for up to about eight steps at one k-point, with the channel's inner planes held, and lined up the two sides by the potentials at their atoms. The insulator's edges are medians over 6 cells of the glass alone, which PET-MAD quenched and r²SCAN relaxed. They are from PBE0 with 1/ε∞ of exact exchange, in one snapshot of PET-MAD's zero-point and 300 K vibrations. The channel's edges are HSE06's at r²SCAN's lattice, with the valence edge raised as spin–orbit coupling raises r²SCAN's. The code is our DFT code, but for the channel's lattice and spin–orbit shift and the glass's ε∞, which are VASP's.", "check_against_measurements": {"summary": "This method failed its check, against internal photoemission from one group on 12 channels and photoemission from seven groups on silicon. Between channels, a change in the insulator's conduction edge over the channel's valence edge was 0.68 eV off (root mean square), where 0.5 was allowed and predicting no change gives 0.70. A change of insulator was 0.69 eV off for electrons, against 0.64, and 0.87 for holes, against 0.92. Without silica, both were about twice as far off as predicting no change. Against internal photoemission, the conduction edges of insulators other than silica lay 0.5 eV too low on silicon, on average, and 0.5 eV too high on germanium. Barriers for holes were 0.7 eV too high on average, and Al₂O₃'s and HfO₂'s on silicon 0.9 to 2.3 eV too high. Nine of the alloy channels weren't compared, SiGe among them. The channel's gap, which the barrier for electrons subtracts, is unchecked, as are the density, the permittivity and the bonds.", "properties": {}}, "caveats": ["The potential feels no long-range field, and it sets where the ions near the interface end up, and so the interface's dipole. Melting eight pairs again in r²SCAN moved their mean barriers by up to 0.7 eV, and the standard errors leave that out.", "A stack has a gap if r²SCAN gives it over 0.3 eV at its one k-point. The others are averaged in, and the mean is unsound if they are the majority.", "By our own rule, a cell is partly crystallised if its cations' strongest Bragg peak is over half a perfect crystal's. Glassy ones have 0.15 to 0.4 of it, and some lie between.", "The hybrid's gaps of these glasses can miss those of real films by about 2 eV either way. Silica's is 9.9 eV against a measured 8.9 (Afanas'ev and Stesmans, 2000)."], "against_photoemission": "This very pair wasn't compared. In the check's Al₂O₃ on InAlAs₂, the insulator's conduction edge over the channel's valence edge is 0.50 eV below one group's measured value, and the barrier for holes is 1.56 eV above what follows from that group's gap of the insulator. This design may miss by another amount.", "this_stack": {"electron_barrier_ev": 2.387, "hole_barrier_ev": 4.394, "r2scan_gap_at_one_k_point_ev": 1.568}, "mean_of_all_stacks": {"electron_barrier_ev": 2.585, "hole_barrier_ev": 4.193, "percent_with_a_gap": 100.0}, "partly_crystallised": false, "strongest_bragg_peak_of_the_cations": 0.177, "mean_atom_of_the_channel_faces": {"bonds_to_insulator_anions": 2.188, "bonds_to_insulator_cations": 0.312, "bonds_along_the_face": 0.0, "share_with_under_four_bonds": 0.0}, "largest_force_left_ev_angstrom": 0.081, "quench_ps": 13.8, "structure_from_learned_potential": {"lattice_angstrom": [[11.771, 0.0, 0.0], [0.0, 11.771, 0.0], [0.0, 0.0, 33.555]], "sites_fractional": [["Al", 0.0202, 0.0234, 0.4305], ["In", 0.2278, 0.2482, 0.4343], ["Al", 0.0762, 0.4624, 0.4554], ["In", 0.2353, 0.7211, 0.4212], ["Al", 0.507, 0.0108, 0.4385], ["In", 0.7148, 0.2209, 0.4448], ["Al", 0.5492, 0.5263, 0.449], ["In", 0.7566, 0.7392, 0.4185], ["As", 0.1095, 0.3791, 0.3894], ["As", 0.3879, 0.136, 0.3964], ["As", 0.1101, 0.8755, 0.39], ["As", 0.4062, 0.6133, 0.3952], ["As", 0.6178, 0.379, 0.3997], ["As", 0.8773, 0.1339, 0.3954], ["As", 0.6094, 0.8793, 0.3911], ["As", 0.9084, 0.6087, 0.3942], ["Al", 0.9941, 0.2488, 0.35], ["In", 0.2562, 0.0068, 0.3511], ["Al", 0.9929, 0.745, 0.3488], ["In", 0.2558, 0.5002, 0.3503], ["Al", 0.5029, 0.2598, 0.3527], ["In", 0.7526, 0.0033, 0.3503], ["Al", 0.5005, 0.7492, 0.3495], ["In", 0.7534, 0.4996, 0.3524], ["As", 0.1142, 0.125, 0.3069], ["As", 0.3858, 0.375, 0.3069], ["As", 0.1142, 0.625, 0.3069], ["As", 0.3858, 0.875, 0.3069], ["As", 0.6142, 0.125, 0.3069], ["As", 0.8858, 0.375, 0.3069], ["As", 0.6142, 0.625, 0.3069], ["As", 0.8858, 0.875, 0.3069], ["Al", 0.0, 0.0, 0.2631], ["In", 0.25, 0.25, 0.2631], ["Al", 0.0, 0.5, 0.2631], ["In", 0.25, 0.75, 0.2631], ["Al", 0.5, 0.0, 0.2631], ["In", 0.75, 0.25, 0.2631], ["Al", 0.5, 0.5, 0.2631], ["In", 0.75, 0.75, 0.2631], ["As", 0.1142, 0.375, 0.2192], ["As", 0.3858, 0.125, 0.2192], ["As", 0.1142, 0.875, 0.2192], ["As", 0.3858, 0.625, 0.2192], ["As", 0.6142, 0.375, 0.2192], ["As", 0.8858, 0.125, 0.2192], ["As", 0.6142, 0.875, 0.2192], ["As", 0.8858, 0.625, 0.2192], ["Al", 0.0, 0.25, 0.1754], ["In", 0.25, 0.0, 0.1754], ["Al", 0.0, 0.75, 0.1754], ["In", 0.25, 0.5, 0.1754], ["Al", 0.5, 0.25, 0.1754], ["In", 0.75, 0.0, 0.1754], ["Al", 0.5, 0.75, 0.1754], ["In", 0.75, 0.5, 0.1754], ["As", 0.1142, 0.125, 0.1315], ["As", 0.3858, 0.375, 0.1315], ["As", 0.1142, 0.625, 0.1315], ["As", 0.3858, 0.875, 0.1315], ["As", 0.6142, 0.125, 0.1315], ["As", 0.8858, 0.375, 0.1315], ["As", 0.6142, 0.625, 0.1315], ["As", 0.8858, 0.875, 0.1315], ["Al", 0.9979, 0.9965, 0.0879], ["In", 0.2494, 0.2518, 0.0888], ["Al", 0.9974, 0.504, 0.0888], ["In", 0.2422, 0.7544, 0.0865], ["Al", 0.5004, 0.0038, 0.0887], ["In", 0.7404, 0.2623, 0.0872], ["Al", 0.5028, 0.5038, 0.0882], ["In", 0.7512, 0.7512, 0.0836], ["As", 0.1246, 0.3896, 0.0482], ["As", 0.3892, 0.1319, 0.0454], ["As", 0.1019, 0.8758, 0.0405], ["As", 0.3882, 0.6291, 0.0462], ["As", 0.6277, 0.405, 0.0421], ["As", 0.8814, 0.128, 0.0487], ["As", 0.6188, 0.8971, 0.0409], ["As", 0.8876, 0.6156, 0.041], ["Al", 0.9957, 0.2667, 0.0119], ["In", 0.2525, 0.0023, 0.0049], ["Al", 0.0282, 0.7088, 0.9976], ["In", 0.2704, 0.4892, 0.0008], ["Al", 0.5032, 0.2735, 0.0079], ["In", 0.7273, 0.0651, 0.9976], ["Al", 0.4634, 0.7928, 0.0092], ["In", 0.7955, 0.4837, 0.9829], ["Al", 0.9284, 0.4062, 0.7153], ["Si", 0.4559, 0.0411, 0.5982], ["O", 0.7929, 0.8008, 0.4799], ["O", 0.792, 0.386, 0.689], ["Si", 0.225, 0.3862, 0.903], ["O", 0.7229, 0.6441, 0.9422], ["Al", 0.5523, 0.4557, 0.7509], ["O", 0.5234, 0.753, 0.6061], ["O", 0.4781, 0.3888, 0.6291], ["O", 0.1495, 0.879, 0.5835], ["O", 0.5047, 0.7476, 0.8936], ["Al", 0.4257, 0.5168, 0.822], ["Al", 0.0325, 0.808, 0.5664], ["Si", 0.8901, 0.912, 0.8732], ["O", 0.169, 0.4117, 0.7747], ["O", 0.2408, 0.4966, 0.9338], ["O", 0.1183, 0.118, 0.4533], ["O", 0.481, 0.551, 0.5694], ["Si", 0.2055, 0.4159, 0.5296], ["O", 0.9517, 0.7228, 0.9554], ["O", 0.8863, 0.2672, 0.8834], ["O", 0.0046, 0.1213, 0.9259], ["O", 0.0136, 0.6765, 0.6635], ["O", 0.2231, 0.7918, 0.8286], ["Al", 0.2441, 0.2092, 0.6911], ["O", 0.945, 0.7017, 0.5887], ["O", 0.1335, 0.2705, 0.6585], ["O", 0.5867, 0.5909, 0.734], ["Al", 0.1553, 0.8056, 0.8781], ["O", 0.8648, 0.6777, 0.8734], ["O", 0.1542, 0.0479, 0.5337], ["Al", 0.488, 0.2827, 0.8619], ["O", 0.8315, 0.6678, 0.7941], ["Si", 0.1197, 0.1686, 0.945], ["O", 0.742, 0.8006, 0.626], ["O", 0.9317, 0.287, 0.6274], ["Si", 0.8397, 0.3962, 0.8887], ["O", 0.5047, 0.1695, 0.6036], ["Si", 0.6595, 0.05, 0.7313], ["O", 0.1638, 0.0896, 0.8074], ["Si", 0.4289, 0.0204, 0.6824], ["O", 0.1297, 0.3366, 0.5577], ["O", 0.0312, 0.674, 0.743], ["Al", 0.9194, 0.8558, 0.5009], ["Si", 0.1348, 0.418, 0.6564], ["O", 0.2806, 0.5637, 0.8227], ["Al", 0.3123, 0.6997, 0.8034], ["O", 0.5324, 0.9699, 0.5669], ["O", 0.55, 0.2843, 0.9108], ["Si", 0.5568, 0.296, 0.6019], ["O", 0.541, 0.3716, 0.7062], ["Al", 0.055, 0.1023, 0.502], ["O", 0.9647, 0.2109, 0.5103], ["O", 0.8158, 0.8726, 0.9118], ["O", 0.9591, 0.8576, 0.7052], ["O", 0.7663, 0.9717, 0.7155], ["O", 0.5091, 0.7861, 0.5122], ["Si", 0.2628, 0.8481, 0.7297], ["O", 0.7666, 0.3061, 0.4932], ["O", 0.1534, 0.4124, 0.8644], ["Al", 0.9873, 0.5882, 0.872], ["Al", 0.4976, 0.5414, 0.6201], ["O", 0.0483, 0.4547, 0.6913], ["O", 0.5102, 0.5262, 0.9302], ["O", 0.6242, 0.6026, 0.6464], ["O", 0.9399, 0.0649, 0.6718], ["O", 0.5105, 0.4162, 0.8415], ["O", 0.0188, 0.8661, 0.874], ["O", 0.747, 0.3863, 0.9266], ["O", 0.7749, 0.1386, 0.9335], ["Al", 0.4036, 0.8278, 0.9317], ["O", 0.8588, 0.2525, 0.7939], ["O", 0.1882, 0.3801, 0.481], ["O", 0.3202, 0.0452, 0.5871], ["O", 0.8426, 0.5141, 0.6236], ["O", 0.6634, 0.7072, 0.8434], ["O", 0.1059, 0.6599, 0.8906], ["O", 0.5507, 0.054, 0.7025], ["Al", 0.9514, 0.6009, 0.7771], ["Si", 0.6233, 0.7483, 0.6387], ["Si", 0.2329, 0.9688, 0.5608], ["O", 0.1727, 0.551, 0.5322], ["O", 0.1241, 0.6064, 0.4544], ["O", 0.3604, 0.8754, 0.9843], ["O", 0.4654, 0.9691, 0.6396], ["O", 0.457, 0.6709, 0.821], ["Al", 0.301, 0.3619, 0.7637], ["Al", 0.1541, 0.4809, 0.8188], ["O", 0.3567, 0.9298, 0.7092], ["O", 0.0293, 0.5655, 0.8214], ["Al", 0.1071, 0.0559, 0.7586], ["O", 0.2858, 0.7387, 0.4845], ["O", 0.7271, 0.1773, 0.7275], ["Si", 0.5511, 0.6298, 0.6912], ["O", 0.6105, 0.0899, 0.4591], ["O", 0.7915, 0.4347, 0.8456], ["O", 0.4987, 0.479, 0.4935], ["O", 0.361, 0.0246, 0.8069], ["Al", 0.8736, 0.1803, 0.7516], ["O", 0.8988, 0.8792, 0.5532], ["O", 0.2231, 0.0731, 0.939], ["O", 0.3243, 0.7519, 0.7559], ["O", 0.1725, 0.7977, 0.6986], ["Si", 0.4671, 0.4444, 0.5386], ["O", 0.2679, 0.7655, 0.917], ["Al", 0.6612, 0.7417, 0.4984], ["Al", 0.4584, 0.394, 0.931], ["Al", 0.401, 0.4067, 0.6773], ["O", 0.9383, 0.4814, 0.9031], ["O", 0.6905, 0.7621, 0.5497], ["Al", 0.5767, 0.6529, 0.9309], ["O", 0.1024, 0.1744, 0.9922], ["O", 0.8991, 0.3434, 0.986], ["O", 0.3569, 0.3529, 0.8937], ["O", 0.6811, 0.307, 0.6207], ["O", 0.6396, 0.6421, 0.4603], ["O", 0.879, 0.0489, 0.8688], ["Al", 0.8135, 0.7805, 0.5811], ["Si", 0.8857, 0.1436, 0.9029], ["O", 0.8264, 0.8633, 0.8331], ["O", 0.8945, 0.3829, 0.5533], ["O", 0.3382, 0.3969, 0.5392], ["O", 0.0476, 0.767, 0.5145], ["Al", 0.676, 0.2539, 0.9362], ["O", 0.1839, 0.9232, 0.7629], ["O", 0.5716, 0.7659, 0.6838], ["Si", 0.043, 0.7458, 0.7026], ["O", 0.5228, 0.8875, 0.832], ["O", 0.1557, 0.6431, 0.983], ["Al", 0.6813, 0.3192, 0.7156], ["O", 0.5215, 0.1555, 0.8402], ["O", 0.953, 0.0464, 0.7499], ["O", 0.2663, 0.4453, 0.6549], ["Si", 0.5389, 0.7619, 0.8468], ["Al", 0.5519, 0.8264, 0.5625], ["O", 0.2152, 0.953, 0.8703], ["Al", 0.8351, 0.7311, 0.9255], ["Al", 0.8021, 0.3865, 0.7966], ["Al", 0.1922, 0.641, 0.9325], ["O", 0.9541, 0.4228, 0.4784], ["O", 0.3309, 0.2559, 0.7994], ["O", 0.0678, 0.4731, 0.6167], ["O", 0.5071, 0.7469, 0.9631], ["O", 0.324, 0.8904, 0.5357], ["O", 0.417, 0.4623, 0.7716], ["O", 0.9506, 0.2573, 0.7155], ["O", 0.4077, 0.3547, 0.9789], ["O", 0.3551, 0.1311, 0.6731], ["Si", 0.8938, 0.3306, 0.5084], ["O", 0.9729, 0.9793, 0.4788], ["O", 0.3211, 0.3227, 0.7138], ["Al", 0.006, 0.3604, 0.5852], ["O", 0.6171, 0.0288, 0.7753], ["O", 0.896, 0.4669, 0.7617], ["O", 0.4085, 0.9197, 0.461], ["Al", 0.231, 0.9384, 0.8154], ["O", 0.1567, 0.1349, 0.7213], ["Al", 0.8046, 0.3772, 0.6344], ["Al", 0.1557, 0.6661, 0.5013], ["Al", 0.9647, 0.591, 0.626], ["Si", 0.2914, 0.1428, 0.8198], ["Si", 0.2936, 0.0345, 0.8978], ["Si", 0.3807, 0.8358, 0.497], ["Si", 0.7955, 0.7297, 0.8337], ["Al", 0.5211, 0.0277, 0.815], ["O", 0.1616, 0.2882, 0.9282], ["O", 0.3001, 0.1475, 0.8689], ["O", 0.6154, 0.2031, 0.9817], ["O", 0.404, 0.9679, 0.9113], ["O", 0.4391, 0.5642, 0.6724], ["O", 0.5474, 0.3435, 0.5566], ["Al", 0.992, 0.2044, 0.6676], ["O", 0.6769, 0.3851, 0.7651], ["Si", 0.9031, 0.9797, 0.7071]]}, "structure_after_r2scan": {"lattice_angstrom": [[11.771, 0.0, 0.0], [0.0, 11.771, 0.0], [0.0, 0.0, 33.555]], "sites_fractional": [["Al", 0.0187, 0.012, 0.4314], ["In", 0.226, 0.2349, 0.4353], ["Al", 0.0769, 0.4484, 0.4572], ["In", 0.2321, 0.7107, 0.4225], ["Al", 0.5038, 0.0007, 0.4392], ["In", 0.7119, 0.2104, 0.4456], ["Al", 0.5443, 0.5166, 0.4499], ["In", 0.7519, 0.7319, 0.4197], ["As", 0.1093, 0.3692, 0.3907], ["As", 0.3873, 0.1289, 0.3969], ["As", 0.11, 0.8666, 0.3906], ["As", 0.4046, 0.6078, 0.3957], ["As", 0.6167, 0.3717, 0.4005], ["As", 0.8771, 0.1271, 0.3966], ["As", 0.6074, 0.873, 0.3918], ["As", 0.9065, 0.606, 0.395], ["Al", 0.9913, 0.2445, 0.3503], ["In", 0.2529, 0.0024, 0.3513], ["Al", 0.9894, 0.7416, 0.3488], ["In", 0.2521, 0.4952, 0.3509], ["Al", 0.5011, 0.2565, 0.3529], ["In", 0.75, 0.9996, 0.3508], ["Al", 0.4973, 0.7457, 0.3496], ["In", 0.7512, 0.4966, 0.3531], ["As", 0.1142, 0.125, 0.3069], ["As", 0.3858, 0.375, 0.3069], ["As", 0.1142, 0.625, 0.3069], ["As", 0.3858, 0.875, 0.3069], ["As", 0.6142, 0.125, 0.3069], ["As", 0.8858, 0.375, 0.3069], ["As", 0.6142, 0.625, 0.3069], ["As", 0.8858, 0.875, 0.3069], ["Al", 0.0, 0.0, 0.2631], ["In", 0.25, 0.25, 0.2631], ["Al", 0.0, 0.5, 0.2631], ["In", 0.25, 0.75, 0.2631], ["Al", 0.5, 0.0, 0.2631], ["In", 0.75, 0.25, 0.2631], ["Al", 0.5, 0.5, 0.2631], ["In", 0.75, 0.75, 0.2631], ["As", 0.1142, 0.375, 0.2192], ["As", 0.3858, 0.125, 0.2192], ["As", 0.1142, 0.875, 0.2192], ["As", 0.3858, 0.625, 0.2192], ["As", 0.6142, 0.375, 0.2192], ["As", 0.8858, 0.125, 0.2192], ["As", 0.6142, 0.875, 0.2192], ["As", 0.8858, 0.625, 0.2192], ["Al", 0.0, 0.25, 0.1754], ["In", 0.25, 0.0, 0.1754], ["Al", 0.0, 0.75, 0.1754], ["In", 0.25, 0.5, 0.1754], ["Al", 0.5, 0.25, 0.1754], ["In", 0.75, 0.0, 0.1754], ["Al", 0.5, 0.75, 0.1754], ["In", 0.75, 0.5, 0.1754], ["As", 0.1142, 0.125, 0.1315], ["As", 0.3858, 0.375, 0.1315], ["As", 0.1142, 0.625, 0.1315], ["As", 0.3858, 0.875, 0.1315], ["As", 0.6142, 0.125, 0.1315], ["As", 0.8858, 0.375, 0.1315], ["As", 0.6142, 0.625, 0.1315], ["As", 0.8858, 0.875, 0.1315], ["Al", 0.9973, 0.9962, 0.0876], ["In", 0.2503, 0.2501, 0.0893], ["Al", 0.9977, 0.5035, 0.0887], ["In", 0.2421, 0.7532, 0.0867], ["Al", 0.5011, 0.0025, 0.0885], ["In", 0.7409, 0.2611, 0.0876], ["Al", 0.5026, 0.5032, 0.0881], ["In", 0.752, 0.7494, 0.0845], ["As", 0.1227, 0.3848, 0.0485], ["As", 0.387, 0.1281, 0.0455], ["As", 0.0989, 0.8706, 0.0403], ["As", 0.3853, 0.6255, 0.046], ["As", 0.6262, 0.4012, 0.042], ["As", 0.8784, 0.1254, 0.0484], ["As", 0.6184, 0.892, 0.041], ["As", 0.8845, 0.6132, 0.0413], ["Al", 0.9934, 0.263, 0.0121], ["In", 0.2506, 0.9963, 0.0061], ["Al", 0.0256, 0.7035, 0.9976], ["In", 0.2671, 0.4841, 0.0014], ["Al", 0.5009, 0.2676, 0.0084], ["In", 0.7249, 0.0575, 0.9981], ["Al", 0.462, 0.7881, 0.0094], ["In", 0.7906, 0.4776, 0.9845], ["Al", 0.9221, 0.3935, 0.717], ["Si", 0.45, 0.0286, 0.6], ["O", 0.7901, 0.7885, 0.4815], ["O", 0.7859, 0.3723, 0.6908], ["Si", 0.2219, 0.3761, 0.9033], ["O", 0.7175, 0.6373, 0.9426], ["Al", 0.5452, 0.4456, 0.7521], ["O", 0.5167, 0.7435, 0.6066], ["O", 0.4722, 0.378, 0.6304], ["O", 0.147, 0.8606, 0.5851], ["O", 0.4988, 0.739, 0.8938], ["Al", 0.4187, 0.5062, 0.8229], ["Al", 0.0286, 0.7916, 0.5678], ["Si", 0.8845, 0.9046, 0.8739], ["O", 0.1609, 0.4038, 0.775], ["O", 0.2372, 0.4878, 0.9334], ["O", 0.1173, 0.1044, 0.4549], ["O", 0.4763, 0.5393, 0.5706], ["Si", 0.2038, 0.4012, 0.5314], ["O", 0.9477, 0.7152, 0.9554], ["O", 0.8831, 0.2604, 0.8838], ["O", 0.0012, 0.1141, 0.9263], ["O", 0.0036, 0.663, 0.6653], ["O", 0.2161, 0.7819, 0.8294], ["Al", 0.2371, 0.197, 0.6927], ["O", 0.9376, 0.6879, 0.5904], ["O", 0.1273, 0.2586, 0.6601], ["O", 0.5805, 0.5801, 0.7347], ["Al", 0.1494, 0.797, 0.8792], ["O", 0.8585, 0.6703, 0.8738], ["O", 0.1487, 0.0319, 0.536], ["Al", 0.4833, 0.2748, 0.8627], ["O", 0.8267, 0.6602, 0.7946], ["Si", 0.1161, 0.1601, 0.946], ["O", 0.7353, 0.7914, 0.6272], ["O", 0.9261, 0.2732, 0.6291], ["Si", 0.8348, 0.3888, 0.8896], ["O", 0.4956, 0.1583, 0.6057], ["Si", 0.6518, 0.0389, 0.7332], ["O", 0.1552, 0.0788, 0.8086], ["Si", 0.4215, 0.0067, 0.6843], ["O", 0.128, 0.3231, 0.5602], ["O", 0.0252, 0.6624, 0.7445], ["Al", 0.9177, 0.842, 0.5021], ["Si", 0.1281, 0.406, 0.6581], ["O", 0.2735, 0.552, 0.8241], ["Al", 0.3038, 0.6882, 0.8046], ["O", 0.5284, 0.96, 0.5688], ["O", 0.5466, 0.2765, 0.9113], ["Si", 0.5506, 0.2835, 0.6036], ["O", 0.5335, 0.3604, 0.7076], ["Al", 0.0523, 0.0866, 0.5032], ["O", 0.9622, 0.1956, 0.5116], ["O", 0.8103, 0.8652, 0.9124], ["O", 0.9499, 0.8447, 0.7071], ["O", 0.7583, 0.9604, 0.7173], ["O", 0.5066, 0.7762, 0.513], ["Si", 0.2534, 0.8355, 0.7308], ["O", 0.7649, 0.2937, 0.4942], ["O", 0.1485, 0.3991, 0.8648], ["Al", 0.9808, 0.581, 0.8729], ["Al", 0.4925, 0.5303, 0.6211], ["O", 0.0421, 0.4417, 0.6932], ["O", 0.5048, 0.5193, 0.9299], ["O", 0.6181, 0.5934, 0.6474], ["O", 0.9336, 0.052, 0.6736], ["O", 0.5067, 0.4065, 0.8411], ["O", 0.0132, 0.8584, 0.8743], ["O", 0.7426, 0.3782, 0.9271], ["O", 0.772, 0.1321, 0.9339], ["Al", 0.3989, 0.8204, 0.9324], ["O", 0.8494, 0.242, 0.795], ["O", 0.1874, 0.3659, 0.483], ["O", 0.3142, 0.0295, 0.5894], ["O", 0.8351, 0.4988, 0.6254], ["O", 0.6569, 0.6996, 0.8431], ["O", 0.1003, 0.6519, 0.8911], ["O", 0.5422, 0.0412, 0.7049], ["Al", 0.9449, 0.5893, 0.7784], ["Si", 0.6158, 0.7394, 0.6393], ["Si", 0.2288, 0.9525, 0.5625], ["O", 0.1711, 0.5365, 0.534], ["O", 0.124, 0.5923, 0.4559], ["O", 0.3585, 0.8704, 0.9847], ["O", 0.4605, 0.9569, 0.6416], ["O", 0.4491, 0.6603, 0.8218], ["Al", 0.2925, 0.353, 0.7643], ["Al", 0.1465, 0.4694, 0.8197], ["O", 0.349, 0.9155, 0.7106], ["O", 0.0225, 0.5548, 0.8226], ["Al", 0.0989, 0.0449, 0.7599], ["O", 0.2838, 0.7263, 0.4859], ["O", 0.7189, 0.166, 0.7291], ["Si", 0.5447, 0.6202, 0.6921], ["O", 0.6065, 0.0805, 0.4604], ["O", 0.7863, 0.4272, 0.8464], ["O", 0.4963, 0.4664, 0.4947], ["O", 0.3524, 0.0155, 0.8077], ["Al", 0.8654, 0.1684, 0.7532], ["O", 0.897, 0.8656, 0.5545], ["O", 0.2175, 0.0628, 0.9399], ["O", 0.3133, 0.7379, 0.7567], ["O", 0.1631, 0.7871, 0.6993], ["Si", 0.4644, 0.4319, 0.5397], ["O", 0.2629, 0.7573, 0.9177], ["Al", 0.6584, 0.7297, 0.4996], ["Al", 0.455, 0.3864, 0.9314], ["Al", 0.3945, 0.3956, 0.6784], ["O", 0.9331, 0.4744, 0.9039], ["O", 0.6861, 0.7518, 0.551], ["Al", 0.5716, 0.6457, 0.9312], ["O", 0.0988, 0.168, 0.993], ["O", 0.8989, 0.3414, 0.9857], ["O", 0.3543, 0.344, 0.8937], ["O", 0.6741, 0.2914, 0.6235], ["O", 0.6351, 0.6325, 0.4612], ["O", 0.8748, 0.0416, 0.8694], ["Al", 0.8084, 0.7701, 0.5824], ["Si", 0.8824, 0.1369, 0.9033], ["O", 0.8205, 0.8558, 0.8338], ["O", 0.8921, 0.3683, 0.5545], ["O", 0.3366, 0.3817, 0.5411], ["O", 0.0449, 0.7514, 0.516], ["Al", 0.6725, 0.2463, 0.9368], ["O", 0.1758, 0.9123, 0.7638], ["O", 0.5636, 0.7563, 0.6845], ["Si", 0.0345, 0.7336, 0.7039], ["O", 0.5132, 0.8773, 0.832], ["O", 0.1519, 0.6349, 0.9831], ["Al", 0.6734, 0.308, 0.7169], ["O", 0.5115, 0.1465, 0.841], ["O", 0.9446, 0.0346, 0.7516], ["O", 0.2594, 0.4348, 0.6563], ["Si", 0.5317, 0.7521, 0.847], ["Al", 0.5474, 0.8167, 0.5632], ["O", 0.2092, 0.943, 0.8713], ["Al", 0.8298, 0.7238, 0.9261], ["Al", 0.7948, 0.3764, 0.7978], ["Al", 0.1879, 0.6317, 0.9326], ["O", 0.955, 0.4077, 0.4801], ["O", 0.3195, 0.2471, 0.8001], ["O", 0.0605, 0.4605, 0.6185], ["O", 0.5036, 0.7407, 0.9633], ["O", 0.3216, 0.8775, 0.537], ["O", 0.409, 0.4529, 0.7722], ["O", 0.9437, 0.2445, 0.7172], ["O", 0.4054, 0.3486, 0.9793], ["O", 0.3471, 0.1171, 0.6753], ["Si", 0.8923, 0.3159, 0.5094], ["O", 0.9718, 0.9646, 0.4796], ["O", 0.3144, 0.3113, 0.7148], ["Al", 0.0024, 0.3464, 0.5866], ["O", 0.6106, 0.0189, 0.7774], ["O", 0.8888, 0.4559, 0.763], ["O", 0.4042, 0.9099, 0.4621], ["Al", 0.2233, 0.9284, 0.8165], ["O", 0.148, 0.1237, 0.7225], ["Al", 0.7984, 0.362, 0.6362], ["Al", 0.1549, 0.6516, 0.5027], ["Al", 0.9558, 0.5774, 0.6275], ["Si", 0.2825, 0.1335, 0.8209], ["Si", 0.2871, 0.0253, 0.8986], ["Si", 0.3778, 0.8247, 0.4978], ["Si", 0.7895, 0.7222, 0.8341], ["Al", 0.5119, 0.0183, 0.8162], ["O", 0.1607, 0.2784, 0.929], ["O", 0.2907, 0.1384, 0.8698], ["O", 0.6132, 0.1966, 0.9824], ["O", 0.399, 0.96, 0.9114], ["O", 0.4334, 0.5531, 0.6733], ["O", 0.5457, 0.3324, 0.5585], ["Al", 0.9862, 0.1913, 0.6695], ["O", 0.67, 0.3751, 0.7661], ["Si", 0.895, 0.9672, 0.7089]]}, "definitions": "The barrier for holes is the channel's valence edge less the insulator's, and that for electrons is the insulator's conduction edge less the channel's. By our own rule, the glass's valence edge passes over one filled level for every 20 anions, which in oxides usually puts it 0.2 to 0.7 eV under the highest, and with nitrogen can put it further. Its conduction edge passes over up to as many empty levels that are spread over fewer than ten atoms.", "run_times": ["r²SCAN and HSE06 on the channel's crystal in our DFT code (8 atoms): 322 s on 16 vCPUs (Intel Xeon).", "melt, quench and vibrations of the glass with PET-MAD, 6 runs (116 atoms): 2,317 to 2,415 s each on 4 vCPUs (AMD EPYC).", "r²SCAN relaxation of the glass in our DFT code, 6 runs (116 atoms): 118 to 211 s each on 16 vCPUs (AMD EPYC, Intel Xeon).", "levels of the glass in our DFT code, once with HSE06 and twice with dielectric-dependent PBE0, 6 runs (116 atoms): 167 to 314 s each on 16 vCPUs (AMD EPYC, Intel Xeon).", "melt and quench of the insulator on the channel with PET-MAD, 10 runs (262 atoms): 750 to 1,568 s each on 16 vCPUs (AMD EPYC, Intel Xeon).", "r²SCAN relaxation of the stack in our DFT code, 10 runs (262 atoms): 195 to 377 s each on 16 vCPUs (AMD EPYC, Intel Xeon)."]}